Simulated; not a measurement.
{"formula": "BaPd2In2", "space_group": "P4/nmm", "property": "orbital make-up of the electronic states", "method": {"name": "r²SCAN, with Löwdin's projections of the states", "program": "our DFT code", "known_error": "In our tests on 61 crystals, our DFT code and VASP agreed within 0.05 eV on a centre and 1 point on a share nine times in ten, but another choice of orbitals often changes a share by 10 to 60% of itself, and typically moves a centre by 0.1 eV, or by 0.3 for an early metal's d and 0.7 for a metal's p."}, "notes": ["Our DFT code projects the states on free atoms' orbitals, made orthogonal by Löwdin's method, and our own script averages over energy, so counts and shares are approximate.", "A shell's centre is the mean energy of the middle 80% of its filled states, over all its element's atoms, and its marks are the means around their 10% and 90% points. Its count includes its share of the bonds, so a formally empty shell has one too.", "Energies are from the Fermi level, and states are counted down to −12 eV, or −17 for Ba 5p, In 5s and In 5p. A shell may have gaps between its marks, so its centre is a mean and needn't be a level. Weight in a distant band can pull a mark far out, and the centre too.", "Densities of states are of both spins, and are converged to about 5%, except beside narrow peaks and in dips. Those at the Fermi level are averaged over about 0.1 eV, so beside a steep edge they take in its tail.", "The rest of the states lies in shells that aren't named, such as most elements' outer s, or in no orbital, as between the atoms. Most metals' empty p shells aren't projected on, so their neighbours' counts and shares take in part of that weight.", "The empty d shell of Ba is projected on for the shares, and not for the counts.", "The d shell of Ba is wide enough to take in part of the neighbours' states, so its weight at the Fermi level can be too high.", "These states are calculated without spin–orbit coupling, which would split Ba 5p and In 5p."], "structure": {"origin_choice": 2, "cell": {"a": 4.838, "c": 10.575}, "sites": [["Ba", "2c", 0.25, 0.25, 0.237], ["Pd", "2a", 0.75, 0.25, 0], ["Pd", "2c", 0.25, 0.25, 0.6247], ["In", "2b", 0.75, 0.25, 0.5], ["In", "2c", 0.25, 0.25, 0.883]], "relaxed_in": "r²SCAN", "starting_structure": "a calculated one from the Alexandria database"}, "values": {"filled_shells": {"Ba 5p": {"electrons_per_atom": 5.9, "centre_eV": -13.63, "lower_mark_eV": -13.7, "upper_mark_eV": -13.1}, "Pd 4d": {"electrons_per_atom": 9.4, "centre_eV": -2.89, "lower_mark_eV": -3.8, "upper_mark_eV": -2.0}, "In 5s": {"electrons_per_atom": 1.4, "centre_eV": -5.46, "lower_mark_eV": -7.1, "upper_mark_eV": -1.3}, "In 5p": {"electrons_per_atom": 2.1, "centre_eV": -2.35, "lower_mark_eV": -6.0, "upper_mark_eV": -0.2}}, "states_at_the_fermi_level_per_eV_per_atom": 0.54, "mean_states_per_eV_per_atom_in_ranges_from_the_fermi_level": {"−1.5 to 0 eV": 0.43, "−0.3 to 0 eV": 0.6, "0 to 0.3 eV": 0.5, "0 to 1.5 eV": 0.51}, "shares_at_the_fermi_level_percent": {"In 5p": 51, "Ba 5d": 21, "Pd 4d": 15, "In 5s": 5, "the rest": 8}, "states_at_the_fermi_level_per_eV_per_atom_of_its_element": {"Ba 5d": 0.55, "Pd 4d": 0.2, "In 5s": 0.068, "In 5p": 0.69}}, "ground_state": {"method": "r²SCAN", "program": "our DFT code", "energy_above_hull_meV_per_atom": 18, "magnetic_order": "none"}, "notes_on_the_results": {"notes": ["Within 1.5 eV of the Fermi level the density of states, per eV and atom and averaged over about 0.1 eV, is highest (0.65) at +0.65 eV. Within 1.5 eV of the Fermi level it is lowest (0.28) at −1.40 eV."]}, "run_times": {"this_property": ["Our DFT code, r²SCAN single point with density of states, 2 runs (10 atoms, 256 k-points, 1,372-point k-mesh for the density of states): 24 to 25 s each on 16 vCPUs (AMD EPYC).", "Of these, the runs added for the analysis of the shells (methods run: r²SCAN) used 6.4 vCPU-minutes.", "Of these, the runs added for the analysis of the Fermi level (methods run: r²SCAN) used 6.7 vCPU-minutes.", "A calculation may also rest on runs that weren't added for it."]}}